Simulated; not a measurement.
{"formula": "SrHfGeO5", "space_group": "C2/c", "property": "band gap", "method": {"name": "HSE06, without phonons or spin–orbit coupling, but for the values that name the coupling", "program": "dft"}, "notes": ["The change that spin–orbit coupling makes to the gap is from HSE06 made self-consistent with it."], "values": {"band_gap_eV": 5.47, "gap_type": "direct", "valence_top_at": "Γ", "conduction_bottom_at": "Γ", "least_direct_gap_eV": 5.47, "band_gap_with_spin_orbit_eV": 5.46, "least_direct_gap_with_spin_orbit_eV": 5.46}, "structure": {"cell": {"a": 6.971, "b": 9.315, "c": 7.512, "beta": 113.49}, "sites": [["Sr", "4e", 0, 0.3304, 0.25], ["Hf", "4a", 0, 0, 0], ["Ge", "4e", 0, 0.6827, 0.25], ["O", "4e", 0, 0.074, 0.25], ["O", "8f", 0.1006, 0.2095, 0.6143], ["O", "8f", 0.1856, 0.4344, 0.9128]], "relaxed_in": "r²SCAN", "starting_structure": "a calculated one from the Alexandria database"}, "ground_state": {"method": "r²SCAN", "program": "dft", "energy_above_hull_meV_per_atom": 0, "band_gap_eV": 4.35, "band_gap_with_spin_orbit_eV": 4.34, "magnetic_order": "none"}, "notes_on_the_results": {"on_the_method": {"known_error": "In our tests on crystals other than halides to which it gave 4 to 6 eV, HSE06 missed 14 measured band gaps by 0.4 eV on average, nearly always too narrow, and 28 edges of absorption by as much, either way."}}, "run_times": {"this_property": ["HSE06 single point with band energies (16 atoms, 24 k-points, bands at 2 k-points): 13 s on 16 vCPUs (AMD EPYC).", "HSE06 single point (16 atoms, 3×3×3 k-mesh): 13 s on 16 vCPUs (AMD EPYC).", "HSE06+SOC single point (16 atoms, 3×3×3 k-mesh): 84 s on 16 vCPUs (AMD EPYC).", "Together these used 29 vCPU-minutes."]}}